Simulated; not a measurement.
{"formula": "AgZn3InS5", "space_group": "P1", "property": "surface energy and band edges", "of": {"face": "(0 1 2)", "terminations": ["ZnS, with AgS at 0.54 Å beneath it as cut", "ZnS, with ZnS2 at 0.69 Å beneath it as cut"]}, "method": {"name": "r²SCAN on a slab", "program": "dft"}, "notes": ["The cut breaks 5.5 Zn–S (2.33 to 2.38 Å), 2.2 Ag–S (2.53 to 2.54 Å) and 1.1 In–S (2.45 Å) bonds per nm², for the two new faces together.", "The slab's two sides differ, so its energy and stress are their means, and any pair of numbers is in the order of the terminations.", "The slab is bare and stoichiometric. A learned potential (PET-OMat) chose its cut.", "The remaining notes are on the crystal's structure and ground state.", "r²SCAN puts Cu's and Ag's filled d levels too high, so such a compound's gap is typically 0.6 to 1.1 eV too narrow, and can close."], "caution": "Some of these results are doubtful; see the notes after them.", "structure": {"cell": {"a": 6.433, "b": 6.788, "c": 10.397, "alpha": 70.84, "beta": 89.95, "gamma": 89.91}, "sites": [["Ag", "1a", 0, 0, 0], ["Ag", "1a", 0.498, 0.5224, 0.6046], ["Zn", "1a", 0.0013, 0.1942, 0.5921], ["Zn", "1a", 0.4951, 0.9396, 0.7926], ["Zn", "1a", 0.4966, 0.3366, 0.0077], ["Zn", "1a", 0.496, 0.1272, 0.4069], ["Zn", "1a", 0.9893, 0.3921, 0.2111], ["Zn", "1a", 0.9945, 0.8012, 0.4052], ["In", "1a", 0.4966, 0.7371, 0.1987], ["In", "1a", 0.9962, 0.603, 0.803], ["S", "1a", 0.3585, 0.8151, 0.3969], ["S", "1a", 0.3602, 0.1768, 0.5982], ["S", "1a", 0.3605, 0.3867, 0.2072], ["S", "1a", 0.3802, 0.6019, 0.8181], ["S", "1a", 0.3932, 0.0177, 0.9891], ["S", "1a", 0.8579, 0.9498, 0.785], ["S", "1a", 0.8591, 0.3456, 0.0143], ["S", "1a", 0.8622, 0.1266, 0.4004], ["S", "1a", 0.8807, 0.7168, 0.2165], ["S", "1a", 0.8926, 0.5239, 0.596]], "relaxed_in": "r²SCAN", "starting_structure": "a calculated one from the Materials Project", "slab": {"atoms": 100, "thickness_A": 23.6, "surface_cell": {"a": 6.43, "b": 14.13, "gamma": 90.0}}}, "values": {"mean_surface_energy_J_per_m2": null, "ionisation_energy_eV": null, "electron_affinity_eV": null}, "ground_state": {"method": "r²SCAN", "program": "dft", "energy_above_hull_meV_per_atom": 15, "magnetic_order": "none"}, "notes_on_the_results": {"notes": ["As cut, the slab has an electric field inside, from a polar cut or from charge that passes between its sides, and it wasn't relaxed. Another termination of this face needn't have one. Such a field tilts a slab's levels, and makes its energy depend on its thickness. So its figures are unreliable, and none is given as a value."], "on_the_method": {"known_error": "None applies, since it gives no value."}}, "run_times": {"this_property": ["The learned potential PET-OMat, first guess at the structure, which DFT may not use (20 atoms): 9 s on 4 vCPUs (Intel Xeon).", "The learned potential PET-OMat, screening and relaxations of candidate slabs, 6 runs (at most 128 atoms): from 60 s (1 face) to 9.8 min (19 faces) on 16 vCPUs, summing to 18 min.", "r²SCAN single point, 27 runs: from 15 s (20 atoms, 36 k-points) to 9.8 min (100 atoms, 36 k-points, cell with vacuum) on 16 vCPUs (AMD EPYC), summing to 66 min.", "r²SCAN single point, 2 runs (20 atoms, 32 k-points): 22 to 39 s each on 4 vCPUs (Intel Xeon 6975P-C).", "r²SCAN single point, 2 runs (180 atoms, 18 k-points, cell with vacuum): 8.4 to 10 min each on 32 vCPUs (AMD EPYC).", "r²SCAN relaxation in a fixed cell, 2 runs (3 k-points, cell with vacuum, 5 steps): 61 s (80 atoms) and 98 s (120 atoms) on 16 vCPUs (AMD EPYC).", "r²SCAN single point with band energies (120 atoms, 8 k-points, bands at 11 k-points, cell with vacuum): 5.3 min on 16 vCPUs (AMD EPYC).", "r²SCAN single point with band energies, 2 runs (20 atoms, bands at 1 k-point): 22 s (18 k-points) and 26 s (24 k-points) on 4 vCPUs (AMD EPYC).", "HSE06 single point (20 atoms, 24 k-points): 32 s on 32 vCPUs (Intel Xeon).", "HSE06 single point (80 atoms, 2 k-points, cell with vacuum): 33 min on 16 vCPUs (AMD EPYC).", "Together these used 44 vCPU-hours.", "These runs were for 11 cuts of its faces together."]}}